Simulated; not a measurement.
{"formula": "Ba3Sc2Bi4", "space_group": "C2/m", "property": "optical response and colour of a metal", "method": {"name": "r²SCAN+rVV10", "program": "dft", "known_error": "In our tests on 21 metals, its reflectance near 633 nm missed the measured one by 4 percentage points in the median, but by 19 to 28 in copper, TiN and AuAl₂, and in an earlier test by 38 in VN."}, "notes": ["The spectrum is that of independent particles, without local fields or spin–orbit coupling. The free electrons' damping isn't calculated, but taken as 0.1 eV. The transitions between bands are smeared by 0.1 eV, and their lifetimes, which would smooth peaks and dips, are left out.", "A reflectance is a flat surface's at normal incidence, and the colour is that of its mirror reflection in daylight. They and ε are means over polarisations. The film is free-standing and has that mean ε, and the sunlight is AM1.5G. The sphere is far smaller than the wavelength, and a value for a range is a mean over photon energy. The dip is the lowest clear local minimum from 390 to 750 nm, and its place is only rough."], "caution": "Some of these results are doubtful; see the notes after them.", "values": {"unscreened_plasma_energy_of_free_electrons_eV": null, "polarisation_of_plasmon_and_onset": "none, as they are those of the mean ε", "lowest_plasmon_eV": null, "interband_onset_eV": null, "reflectance_percent": {"450 nm": 33, "550 nm": 38, "633 nm": 36, "650 nm": 36}, "permittivity_at_633_nm": {"ε1": 11, "ε2": 8.8}, "dip_in_reflectance": {"wavelength_nm": 480, "reflectance_percent": 33}, "interband_ε2": {"0.5 eV": 2.3, "0.75 eV": 2.7, "1 eV": 4.3, "1.25 eV": 6.4, "1.5 eV": 7.9, "2 eV": 9.0, "3 eV": 9.7, "5 eV": 8.1}, "colour_CIELAB": {"L*": 67, "a*": -3, "b*": 4, "C*": 5}, "sunlight_absorbed_by_an_opaque_piece_percent": 65, "daylight_through_a_10_nm_film_percent": 40, "width_of_hyperbolic_range_eV": 0.0, "absorption_of_a_small_sphere_in_water_um2_per_um3": {"400 to 700 nm": 11, "700 to 1350 nm": 3.2}, "mean_interband_ε2_from_800_to_2500_nm": 4.8}, "structure": {"cell": {"a": 18.274, "b": 4.812, "c": 8.53, "beta": 111.4}, "sites": [["Ba", "2a", 0, 0, 0], ["Ba", "4i", 0.1249, 0, 0.5463], ["Sc", "4i", 0.3258, 0, 0.0173], ["Bi", "4i", 0.217, 0, 0.2052], ["Bi", "4i", 0.4772, 0, 0.2719]], "relaxed_in": "r²SCAN+rVV10", "starting_structure": "a calculated one from the Alexandria database"}, "ground_state": {"method": "r²SCAN+rVV10", "program": "dft", "energy_above_hull_meV_per_atom": 67, "magnetic_order": "none"}, "notes_on_the_results": {"notes": ["In this method it is a semimetal, whose few free carriers depend on how the Fermi level is smeared. Their plasma energy comes out about 0.6 eV (0.9 at 6° from c, 0.4 along b and 0.4 nearly perpendicular to the bc plane), which is too rough to count as a value, and the plasmon gets none either.", "Up to 8 eV, the mean ε₂ of the transitions between bands has local peaks of 11 at 2.3 eV and 11 at 3.9 eV. It is already over 1 at 0.3 eV, the lowest energy that is looked at, so no onset is given.", "At 633 nm, depending on the polarisation, the reflectance runs from 33 to 41%, a contrast of 8 points.", "The absorption of a small sphere of it in water has no strong, clear peak between 0.5 and 5 eV, but rises to 63 μm² per μm³ by 5 eV. The sphere's plasmon needs ε₁ near −3.5 and a small ε₂.", "From 4.23 eV to 4.82 eV, ε₁ is negative for one polarisation and positive for another. But to count as hyperbolic it has to be larger in size than ε₂ in both, and no such range is 0.05 eV wide. Within that stretch it comes nearest at 4.60 eV, where ε is −1.2 + 9.4i at 9° from c and 1.2 + 9.2i nearly perpendicular to the bc plane.", "The remaining notes are on the crystal's structure and ground state.", "The ground state's bands, in r²SCAN+rVV10, touch or overlap only slightly, and that functional can close a real gap.", "Spin–orbit coupling takes the ground state's density of states at the Fermi level from 0.19 to 0.26 per eV per atom."]}, "run_times": {"this_property": ["r²SCAN+rVV10 single point with independent-particle optics (9 atoms, 200 k-points, 100-point k-mesh for the optics, 173 bands, k·p interpolation between the k-points): 48 s on 16 vCPUs (AMD EPYC)."]}}